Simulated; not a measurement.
{"formula": "LiGeBO4", "space_group": "I-4", "property": "Seebeck coefficient against doping and temperature", "of": {"carriers": "electrons"}, "method": {"name": "Boltzmann equation at a constant relaxation time, on r²SCAN's bands with spin–orbit coupling", "program": "The DFT code and BoltzTraP2 26.3.1", "known_error": "In our only tests with gaps over 1 eV in r²SCAN, on three oxides and TiCoSb, whose gaps reach 2.2 eV, it fell short of all 14 measured coefficients, typically by a third."}, "notes": ["BoltzTraP2 interpolated the bands from 241 k-points that symmetry leaves distinct, and misses further points near the edges by about 1 meV.", "Each mass is that of one parabolic band with as many electrons and the same conductivity or Seebeck coefficient.", "The values without an axis are for grains of all orientations side by side.", "While one sign of carrier conducts, the coefficient depends on how the relaxation time changes with energy, and not on its length. The second set of values has scattering in proportion to the density of states, which in doped crystals missed measurements by more, nearly always falling short, and sometimes had the wrong sign.", "The highest power factor is sought among the dopings of 10¹⁷ to 10²¹ per cm³ that give the coefficient the carriers' own sign, and leave the Fermi level within 0.5 eV of the gap.", "Doping only moves the Fermi level in the static crystal's bands, which is crude at 10²¹ per cm³. Phonon drag and polarons are left out, and whether the crystal can be so doped or so heated isn't calculated.", "The remaining notes are on the crystal's structure and ground state.", "The gap in r²SCAN is typically 20 to 30% too narrow, by our tests."], "caution": "Some of these results are doubtful; see the notes after them.", "structure": {"cell": {"a": 4.496, "c": 6.909}, "sites": [["Li", "2a", 0, 0, 0], ["Ge", "2b", 0, 0, 0.5], ["B", "2c", 0, 0.5, 0.25], ["O", "8g", 0.1706, 0.287, 0.3679]], "relaxed_in": "r²SCAN", "starting_structure": "a measured one from the Crystallography Open Database"}, "values": {"net_doping_per_cm3": [1e+18, 1e+19, 1e+20, 1e+21], "seebeck_coefficient_microvolt_per_K": {"300 K": [-424, -232, -79, null], "600 K": [-515, -319, -141, null], "900 K": [-569, -372, -186, null]}, "seebeck_coefficient_with_scattering_by_density_of_states_microvolt_per_K": {"300 K": [-374, -187, -51, null], "600 K": [-464, -270, -99, null], "900 K": [-516, -320, -137, null]}, "seebeck_coefficient_by_axis_microvolt_per_K": {"a": {"300 K": [-424, -232, -79, null], "600 K": [-515, -319, -141, null], "900 K": [-569, -372, -185, null]}, "c": {"300 K": [-424, -232, -80, null], "600 K": [-515, -319, -141, null], "900 K": [-570, -372, -186, null]}}, "conductivity_over_relaxation_time_1e18_per_ohm_m_s": {"300 K": [0.047, 0.47, 4.5, null], "600 K": [0.045, 0.45, 4.3, null], "900 K": [0.043, 0.43, 4.2, null]}, "conductivity_over_relaxation_time_by_axis_1e18_per_ohm_m_s": {"a": {"300 K": [0.045, 0.45, 4.3, null], "600 K": [0.043, 0.43, 4.1, null], "900 K": [0.041, 0.41, 4.0, null]}, "c": {"300 K": [0.052, 0.51, 4.9, null], "600 K": [0.05, 0.49, 4.8, null], "900 K": [0.048, 0.47, 4.6, null]}}, "fermi_level_above_the_conduction_band_bottom_eV": {"300 K": [-0.06, 0.0, 0.13, null], "600 K": [-0.18, -0.06, 0.11, null], "900 K": [-0.32, -0.14, 0.08, null]}, "conductivity_mass_in_electron_masses": {"300 K": [0.6, 0.6, 0.63, null], "600 K": [0.62, 0.63, 0.65, null], "900 K": [0.65, 0.65, 0.67, null]}, "seebeck_mass_in_electron_masses": {"300 K": [0.58, 0.59, 0.6, null], "600 K": [0.59, 0.59, 0.6, null], "900 K": [0.6, 0.6, 0.61, null]}, "highest_power_factor_over_relaxation_time_1e10_W_per_m_K2_s": {"300 K": 3.1, "600 K": 8.6, "900 K": 15}, "doping_at_that_power_factor_per_cm3": {"300 K": 4e+19, "600 K": 1e+20, "900 K": 2e+20}, "seebeck_coefficient_at_that_power_factor_microvolt_per_K": {"300 K": -131, "600 K": -136, "900 K": -138}, "gap_of_these_bands_eV": 5.5}, "ground_state": {"method": "r²SCAN", "program": "dft", "energy_above_hull_meV_per_atom": 0, "magnetic_order": "none"}, "notes_on_the_results": {"notes": ["The bands have a gap of 5.50 eV, against a gap of 5.51 eV without spin–orbit coupling.", "Within 0.3 eV of their bottom, the conduction bands have minima at Γ (one valley).", "A null Seebeck coefficient at one doping is where the Fermi level would lie over 0.5 eV beyond the gap, which wasn't calculated."]}, "run_times": {"this_property": ["r²SCAN+SOC single point with band energies, 2 runs (7 atoms, 5×5×5 k-mesh): 10 s (bands at 87 k-points) and 14 s (bands at 173 k-points) on 16 vCPUs (Intel Xeon).", "r²SCAN+SOC single point with band energies (7 atoms, 5×5×5 k-mesh, bands at 21 k-points): 13 s on 4 vCPUs (Intel Xeon).", "BoltzTraP2, band interpolation and Boltzmann transport (7 atoms, 12 bands, 241 irreducible k-points): 16 s on 4 vCPUs (AMD EPYC).", "BoltzTraP2, band interpolation and search for valleys (7 atoms, 12 bands, 241 irreducible k-points): 6 s on 4 vCPUs (AMD EPYC).", "Together these used 8.7 vCPU-minutes."]}}